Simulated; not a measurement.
{"formula": "Mg3SnBr8", "space_group": "R-3m", "property": "effective masses", "method": {"name": "r²SCAN+rVV10 without spin–orbit coupling or phonons, as the bare bands' conductivity masses, averaged over each edge's carriers at 300 K", "program": "The DFT code and BoltzTraP2 26.3.1", "known_error": "In our tests against HSE06 with spin–orbit coupling, r²SCAN's mean masses were 8% off for the electrons of 12 semiconductors and 13% off for the holes of nine, which were mostly too light."}, "notes": ["A carrier's mass is the harmonic mean over directions.", "The distance to the next band is the least at one k-point, among the states within 0.1 eV of the edge.", "Spin–orbit coupling on its heavy atoms can change the masses markedly.", "Coordinates of k are in the reciprocal axes of the conventional cell.", "The remaining notes are on the crystal's structure and ground state.", "The gap of a halide in r²SCAN+rVV10 is typically 25 to 35% too narrow, by our tests."], "structure": {"cell": {"a": 7.956, "c": 18.833}, "sites": [["Mg", "9d", 0.5, 0, 0.5], ["Sn", "3b", 0, 0, 0.5], ["Br", "6c", 0, 0, 0.2458], ["Br", "18h", 0.1532, 0.8468, 0.0852]], "relaxed_in": "r²SCAN+rVV10", "starting_structure": "a calculated one from the Alexandria database"}, "values": {"electron_mass_mₑ": 0.62, "electron_masses_by_direction_mₑ": {"in the ab plane": 0.42, "along c": 40}, "electron_density_of_states_mass_mₑ": 1.5, "effective_density_of_conduction_states_at_300_K_per_cm3": 4.6e+19, "conduction_bottom_at": "zone-boundary point k = (0, 0, 1.5)", "distance_to_the_next_conduction_band_eV": 0.29, "hole_mass_mₑ": 1.3, "hole_masses_by_direction_mₑ": {"in the ab plane": 0.96, "along c": 4.5}, "hole_density_of_states_mass_mₑ": 5.9, "effective_density_of_valence_states_at_300_K_per_cm3": 3.6e+20, "valence_top_at": "near k = (0.29, 0.41, 0.55)", "distance_to_the_next_valence_band_eV": 1.54}, "ground_state": {"method": "r²SCAN+rVV10", "program": "dft", "energy_above_hull_meV_per_atom": 41, "magnetic_order": "none"}, "notes_on_the_results": {"notes": ["The valence band comes within 0.02 eV of its top at a point near k = (0.22, 0.39, 1) too.", "The remaining notes are on the crystal's structure and ground state.", "The crystal's relaxation began in space group C2/m with 12 atoms in the primitive cell, and ended within 0.03 Å of the higher symmetry of space group R-3m."]}, "run_times": {"this_property": ["r²SCAN+rVV10 single point with band energies, 5 runs (12 atoms, 3×3×3 k-mesh): from 9 s to 32 s (both of those: bands at 320 k-points) on 16 vCPUs, summing to 89 s.", "r²SCAN+rVV10 single point with band energies (12 atoms, 3×3×3 k-mesh, bands at 1 k-point): 11 s on 4 vCPUs (Intel Xeon).", "BoltzTraP2, band interpolation and Boltzmann transport (12 atoms, 3 bands, 553 irreducible k-points): 4 s on 4 vCPUs (AMD EPYC).", "Together these used 25 vCPU-minutes."]}}